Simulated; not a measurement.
{"formula": "Ni2Pt9Au", "space_group": "P4/mmm", "property": "altermagnetism and spin splitting", "method": {"name": "r²SCAN", "program": "dft", "known_error": "Its classing of a given order agreed with a second analysis for all 137 antiferromagnets in our tests, so it is as sure as the calculated order and structure."}, "notes": ["The values leave out spin–orbit coupling.", "The remaining notes are on the crystal's structure and ground state.", "r²SCAN can give a metal moments that are too large, or that the real one lacks, and can choose the wrong order."], "structure": {"cell": {"a": 3.892, "c": 11.724}, "sites": [["Ni", "2g", 0, 0, 0.3364], ["Pt", "1c", 0.5, 0.5, 0], ["Pt", "2e", 0, 0.5, 0.5], ["Pt", "2h", 0.5, 0.5, 0.3389], ["Pt", "4i", 0, 0.5, 0.1774], ["Au", "1a", 0, 0, 0]], "relaxed_in": "r²SCAN", "starting_structure": "a calculated one from the Alexandria database"}, "values": {"is_altermagnet": false, "largest_spin_moment_within_a_sphere_μB": 1.1}, "ground_state": {"method": "r²SCAN", "program": "dft", "energy_above_hull_meV_per_atom": 34, "magnetic_order": "antiferromagnetic"}, "notes_on_the_results": {"notes": ["In the calculated order, spins are opposed in all of the Ni–Ni pairs at 3.84 Å and in all at 3.89 Å. The real crystal's pattern can be another.", "It isn't an altermagnet, since a translation takes one spin's atoms to the other's, which makes the two spins' bands the same at every k-point. None of the orders that were searched is one."]}}